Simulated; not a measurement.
{"formula": "AuSnSe2", "space_group": "R-3m", "property": "Mössbauer parameters", "of": {"nucleus": "197Au"}, "method": {"name": "r²SCAN", "program": "dft", "known_error": "Those of linear gold(I) were 11 to 38% too small, and those of square-planar gold(III) up to 1.9 mm/s off, most of all where the measured one is near zero."}, "notes": ["Spin–orbit coupling is left out, which can move the gradients at and beside Au and Sn. In our tests it moved some heavy elements' by next to nothing, and Bi's in Bi₂Se₃ by over half.", "The line was fitted to shifts from −1.47 to +2.45 mm/s, so one outside that range may be further off."], "values": {"sites": {"Au": {"isomer_shift_mm_per_s": null, "quadrupole_splitting_mm_per_s": 0.23, "Vzz_1e21_V_per_m2": 2.16, "asymmetry": 0, "Vzz_axis": "along c"}}}, "structure": {"cell": {"a": 4.046, "c": 19.257}, "sites": [["Au", "3a", 0, 0, 0], ["Sn", "3b", 0, 0, 0.5], ["Se", "6c", 0, 0, 0.2539]], "relaxed_in": "r²SCAN", "starting_structure": "a calculated one from the Alexandria database"}, "ground_state": {"method": "r²SCAN", "program": "dft", "energy_above_hull_meV_per_atom": 125, "magnetic_order": "none"}, "notes_on_the_results": {"notes": ["The parameters are for atoms at rest. Velocities are for the γ ray of 77.3 keV. The splitting has the sign of eQVzz, for the ground level's tabulated quadrupole moment Q of +547 mb (Stone, IAEA, INDC(NDS)-0833, 2021).", "At Au the isomer shift comes out as −1.71 mm/s.", "By Löwdin's projections in the DFT code, Au's d orbitals hold 9.73 electrons, and dxy + dx²−y² − (dxz + dyz)/2 − dz² is −0.01, with z along the axis of Vzz. These counts move charge from anions to cations, so they compare only between sites with like neighbours, and to about 0.03 electron. A positive imbalance makes Vzz more positive, but uneven p orbitals, which aren't counted, often outweigh it.", "The isomer shift is against a source in Pt, from the density at the nucleus by a straight line that is fitted to the measured shifts of 12 sites. It misses those by nearly a fifth of their range, so the shift isn't given as a value."]}, "run_times": {"this_property": ["r²SCAN single point with electric field gradients (4 atoms, 10,976 k-points): 37 s on 4 vCPUs (AMD EPYC).", "r²SCAN single point with electric field gradients on a coarser k-mesh as a check (4 atoms, 5,324 k-points): 1.8 min on 4 vCPUs (Intel Xeon).", "r²SCAN single point (4 atoms, 2,560 k-points): 21 s on 4 vCPUs (AMD EPYC).", "Together these used 11 vCPU-minutes."]}}